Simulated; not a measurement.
{"formula": "InTe", "space_group": "P6_3/mmc", "property": "quasiparticle band gap", "method": {"name": "G₀W₀ from r²SCAN, without phonons or spin–orbit coupling, but for the values that name the coupling", "program": "dft", "known_error": "In our tests on 16 semiconductors with heavy atoms, none an oxide, G₀W₀ from r²SCAN missed the measured band gap by 0.2 eV on average without spin–orbit coupling, and by 0.13 with it."}, "notes": ["For the gap with spin–orbit coupling, each band edge is moved as the coupling moves it in r²SCAN.", "The DFT code gives the quasiparticle levels, and our own scripts extrapolate them in plane waves and k-points and interpolate them onto a denser mesh of k-points."], "structure": {"cell": {"a": 4.307, "c": 17.887}, "sites": [["In", "4f", "1/3", "2/3", 0.1723], ["Te", "4f", "1/3", "2/3", 0.595]], "relaxed_in": "r²SCAN+rVV10", "starting_structure": "a calculated one from the Alexandria database"}, "values": {"band_gap_eV": 1.26, "gap_type": "indirect, but nearly direct", "valence_top_at": "Γ", "conduction_bottom_at": "M", "least_direct_gap_eV": 1.32, "least_direct_gap_at": "Γ", "numerical_error_eV": 0.08, "quasiparticle_weight_at_valence_top": 0.77, "quasiparticle_weight_at_conduction_bottom": 0.79, "gap_between_the_same_states_in_r²SCAN_eV": 0.69, "gap_between_the_same_states_with_bare_exchange_eV": 5.1, "band_gap_with_spin_orbit_eV": 1.16, "least_direct_gap_with_spin_orbit_eV": 1.23}, "measured": ["Measured on InTe (P63/mmc): band gap 1.8 eV (film, 2 layers, scanning tunnelling spectroscopy).", "Measured on InTe (P63/mmc): band gap 2.1 eV (film, 1 layer, scanning tunnelling spectroscopy)."], "ground_state": {"method": "r²SCAN+rVV10", "program": "dft", "energy_above_hull_meV_per_atom": 0, "band_gap_eV": 0.67, "band_gap_with_spin_orbit_eV": 0.56, "magnetic_order": "none"}, "notes_on_the_results": {"notes": ["G₀W₀ starts from r²SCAN without rVV10, whose gap on this structure is 0.69 eV.", "On 54 k-points, with the screening and the empty bands cut off at 100 eV, G₀W₀'s gap is an unconverged 1.20 eV. Extrapolating the mesh, from 25 and 54 points, changes that by +0.04 eV. Extrapolating the basis, by runs with harder PAW files and cutoffs of up to 260 eV on a coarser mesh, and by a remainder that is fitted to higher cutoffs in small cells, changes it by +0.03 eV. An edge lies between the mesh's points, where the correction is interpolated. The numerical error is about ±0.08 eV, mostly from the basis."]}, "run_times": {"this_property": ["G₀W₀@r²SCAN quasiparticle energies with their ground state, 4 runs (8 atoms): from 15 s (4 k-points, 710 bands, 100 eV screening cutoff) to 41 s (4 k-points, 1,457 bands, 165 eV screening cutoff) on 4 vCPUs (Intel Xeon), summing to 1.8 min.", "G₀W₀@r²SCAN quasiparticle energies with their ground state, 2 runs (8 atoms): 39 s (54 k-points, 710 bands, 100 eV screening cutoff) and 73 s (4 k-points, 2,809 bands, 260 eV screening cutoff) on 16 vCPUs (Intel Xeon).", "r²SCAN+rVV10 single point with band energies (8 atoms, 98 k-points, bands at 14 k-points): 10 s on 4 vCPUs (Intel Xeon).", "r²SCAN single point, 2 runs (8 atoms): 10 s (54 k-points) and 12 s (243 k-points) on 4 vCPUs (AMD EPYC).", "r²SCAN single point with band energies, 2 runs (8 atoms, 98 k-points): 12 s (bands at 18 k-points) and 20 s (bands at 63 k-points) on 4 vCPUs (AMD EPYC).", "r²SCAN+SOC single point with band energies (8 atoms, 98 k-points, with a search for the band edges over many further k-points): 12 s on 16 vCPUs (Intel Xeon).", "Together these used 44 vCPU-minutes."]}}